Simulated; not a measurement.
{"formula": "MnNi4Si", "space_group": "C2/m", "property": "Bader charges", "method": {"name": "r²SCAN, with Bader's analysis of the density", "program": "our DFT code", "known_error": "In our tests on over 100 crystals, our DFT code's and VASP's mean charges of an element differed by 0.01 e in the median, and by about 0.3 e at most, in perchlorates, where our DFT code's match a calculation with all the electrons."}, "notes": ["A Bader charge is not an oxidation state: in a salt it's usually smaller, and in an alloy it also counts how the atoms share the space.", "Our own script averages the atoms' charges, and gives any maximum of the density on a bond between two like atoms of a non-metal or metalloid to those atoms.", "Electrons between the atoms, as in an electride, count as an atom's unless the density has a maximum there.", "The remaining notes are on the crystal's structure and ground state.", "r²SCAN can give a metal moments that are too large, or that the real one lacks, and can choose the wrong order."], "structure": {"cell": {"a": 7.931, "b": 3.393, "c": 5.121, "beta": 107.97}, "sites": [["Mn", "2a", 0, 0, 0], ["Ni", "4i", 0.3361, 0, 0.6602], ["Ni", "4i", 0.3358, 0, 0.173], ["Si", "2c", 0, 0, 0.5]], "relaxed_in": "r²SCAN", "starting_structure": "a calculated one from the Alexandria database"}, "values": {"mean_charges_e": {"Mn": 0.67, "Ni": -0.23, "Si": 0.25}, "mean_basin_volumes_Å3": {"Mn": 9.8, "Ni": 11.1, "Si": 11.5}}, "ground_state": {"method": "r²SCAN", "program": "our DFT code", "energy_above_hull_meV_per_atom": 82, "magnetic_order": "antiferromagnetic"}, "run_times": {"this_property": ["Our DFT code, r²SCAN single point with Bader charges (12 atoms, 640 k-points, spin-polarised): 83 s on 16 vCPUs (AMD EPYC)."]}}